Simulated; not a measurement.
{"material": "amorphous SiO₂/largely crystalline HfO₂ with an oxide layer of 75% Ta and 25% Gd", "family": "dipole layers between amorphous silica and largely crystalline hafnia", "design": {"dopant": "Gd", "codopant": "Ta", "share": 75}, "added_cations_1e14_per_cm2": {"Gd": 1.81, "Ta": 5.44}, "method": "Learned potentials made this structure. NEP89 quenched the two films, and PET-MAD relaxed them, and then, with every mass set to 25 u, melted the middle of the stack at 5000 K, held it at 3200 K for 4.5 ps, cooled it to 1400 K in 9 ps and then to 100 K, and relaxed it. r²SCAN in VASP at 420 eV (PAW, Γ point, dipole correction) then relaxed it for up to 12 steps, towards 0.12 eV/Å. Atoms tagged 0 stayed where the potentials put them, and those tagged 2 moved as one body. A threshold shift is the vacuum step of a blank, which is the same stack with a layer of HfO₂, less this stack's. The learned potential is poor for open 4f shells, so it melted Y in place of Gd, and only the DFT relaxation tells the two apart. There Gd is trivalent, with its 4f electrons held in the core, so their levels are left out of the gap. Our DFT code has no PAW file of Eu, Gd or Yb with 4f in the core, so VASP calculated these cells. The undoped ones are our DFT code's.", "check_against_measurements": "This method missed its check: for six elements, differences between mean shifts were 0.32 V off, where 0.25 was allowed and predicting no change gives 0.44. That supports a large change's direction, and not its size. The other quantities are unchecked. Measured with Gd alone, in other stacks: about −0.35 V from a cap of unknown dose, though +0.11 V without the gate's silicon overlayer (Caraveo-Frescas et al., Applied Physics Letters, 2012).", "limits": "There is no silicon channel, gate metal or fixed charge, and the layer was put at the interface by hand. The potentials have no explicit long-range electrostatics. PET-MAD's energies favour large dipoles more than r²SCAN's do, so it probably exaggerates differences between layers. The slab's free faces can set its gap. The melt's height is fixed by an assumed volume for each oxide, which the added thickness mostly repeats.", "note": "This is one small glass. Its step scatters from glass to glass by 0.6 to 1.2 V, depending on the layer, so only the mean of many is a prediction. A state's shares are of its weight inside VASP's PAW spheres, and another division would give other shares.", "zero_of_the_shifts": "The blank only adds HfO₂ to HfO₂, which should shift nothing, yet its vacuum step lies 0.26 ± 0.05 V from that of the stack with no layer, for an unknown cause. So the zero of these shifts is unsure by about that much, and those from the blank were mostly more negative than the measured ones. This layer's mean shift is negative from the blank and positive from the stack with no layer, so the calculation doesn't show which way it moves a threshold.", "threshold_shift_of_all_cells_V": {"mean": -0.2, "standard_error": 0.069, "cells": 125, "mean_from_the_stack_with_no_layer": 0.067}, "r2SCAN": {"vacuum_step_hafnia_less_silica_eV": -0.15, "slab_gap_eV": 3.812, "highest_filled_state_shares": {"O": 0.92, "Si": 0.0, "Hf": 0.08, "Gd": 0.0, "Ta": 0.0}, "lowest_empty_state_shares": {"O": 0.13, "Si": 0.01, "Hf": 0.19, "Gd": 0.02, "Ta": 0.66}, "threshold_shift_V": -0.766, "largest_force_left_eV_per_angstrom": 0.078, "dopants": {"Gd": {"effective_coordination_number": 4.62, "oxygen_bond_angstrom": 2.248, "share_of_its_oxygens_on_Si": 0.4, "share_of_its_oxygens_on_Hf": 0.2}, "Ta": {"effective_coordination_number": 4.41, "oxygen_bond_angstrom": 1.91, "share_of_its_oxygens_on_Si": 0.23, "share_of_its_oxygens_on_Hf": 0.58}}, "Si_O_Si_bridges": 43, "oxygens_on_one_Si": 10, "O_O_bonds": 0}, "structure_from_the_learned_potentials": {"cell_angstrom": [10.5, 10.5, 30.0], "elements": "O O O O O O O O O O Si O O Si O Si O Si Si Si O O Si O Si Si O O O O O O O O O Si Si Si Si O O O O Si Si Si Si O O O O O O Si O Si Si Si O Si Si O O O Si O O O O O O O O O Hf O O Hf O O O O Hf Hf O Hf Hf O O O O O O O Hf Hf Hf O O O Hf O O O O Hf O O O O O Hf Hf O O O O Hf O O O Hf Hf O O Hf Hf O O O Hf O Hf O O Hf Hf O Hf O Hf O O O O Gd O O Ta Gd O O O O O O O Ta O O O O Ta O O O O Ta Ta Ta", "tags": "11111101011001100110110011000111111010000000110010101101010001010100000021221212222211112112111112211221111222121222221121212211222221111121221111111111111111111111111111", "positions_angstrom": [[1.311, 6.324, 12.066], [2.551, 8.521, 12.688], [9.568, 10.345, 10.941], [1.447, 0.416, 9.901], [9.598, 3.552, 10.286], [9.578, 1.935, 17.101], [4.453, 9.65, 6.929], [8.057, 0.348, 15.741], [8.537, 1.467, 6.48], [9.341, 6.13, 11.245], [2.806, 6.922, 12.333], [7.376, 3.233, 5.168], [0.946, 4.693, 7.169], [2.658, 5.828, 15.136], [5.95, 0.09, 10.745], [6.876, 3.673, 9.091], [5.668, 2.308, 6.692], [2.801, 1.899, 12.503], [1.874, 1.936, 10.302], [7.638, 4.477, 6.208], [7.404, 4.772, 10.13], [7.009, 2.117, 9.635], [7.037, 1.801, 5.953], [3.736, 7.984, 8.988], [10.259, 6.646, 12.463], [10.49, 10.303, 9.612], [4.227, 7.091, 6.581], [0.634, 2.072, 6.761], [2.06, 8.692, 7.063], [7.702, 9.101, 12.183], [3.35, 6.262, 13.712], [3.83, 6.572, 11.068], [6.403, 4.946, 13.45], [6.774, 2.219, 12.658], [10.144, 8.277, 12.568], [10.15, 5.696, 7.193], [6.195, 9.286, 11.66], [1.544, 3.213, 7.499], [5.978, 0.838, 9.34], [6.539, 0.26, 5.576], [0.088, 8.867, 8.895], [5.784, 6.479, 8.558], [7.687, 3.846, 7.707], [4.573, 2.698, 7.818], [2.437, 9.539, 13.978], [4.83, 7.15, 9.84], [0.469, 8.68, 7.313], [9.09, 5.178, 6.068], [5.873, 8.017, 10.721], [5.279, 3.87, 8.733], [3.708, 9.018, 14.934], [10.352, 9.984, 6.537], [1.282, 2.286, 11.838], [9.228, 9.558, 12.36], [9.738, 0.863, 8.668], [5.303, 8.881, 14.472], [5.798, 6.813, 6.951], [9.059, 5.036, 10.091], [4.536, 1.378, 8.774], [9.944, 0.983, 7.067], [3.575, 8.362, 7.399], [8.937, 4.368, 15.872], [6.461, 5.6, 6.122], [5.334, 9.566, 13.002], [6.073, 9.755, 6.792], [2.692, 0.552, 13.397], [9.519, 5.755, 8.686], [6.605, 8.215, 6.64], [3.15, 3.108, 7.158], [6.627, 10.364, 8.208], [1.504, 2.949, 9.086], [10.481, 7.232, 6.796], [4.744, 1.298, 23.015], [10.041, 7.108, 17.543], [1.241, 8.019, 24.405], [1.239, 9.273, 22.822], [3.684, 2.624, 17.502], [6.49, 5.434, 23.304], [5.674, 3.095, 15.41], [1.244, 6.548, 23.017], [6.49, 4.06, 24.775], [8.237, 9.275, 22.822], [9.991, 5.436, 23.305], [4.743, 2.767, 24.406], [9.423, 0.303, 13.36], [9.81, 0.886, 18.794], [10.022, 0.6, 15.332], [9.731, 5.175, 21.174], [8.24, 6.55, 23.014], [6.33, 8.253, 17.752], [1.251, 0.713, 19.235], [1.244, 4.022, 22.825], [10.231, 8.02, 20.741], [6.507, 9.935, 21.13], [3.139, 6.4, 19.578], [1.288, 9.393, 20.618], [3.177, 1.165, 18.826], [2.993, 1.62, 24.832], [2.99, 4.061, 24.783], [10.118, 9.87, 17.015], [8.074, 3.878, 20.786], [9.986, 1.621, 24.832], [2.993, 6.871, 24.832], [6.558, 5.29, 20.95], [8.366, 8.066, 15.785], [6.51, 6.399, 18.885], [1.328, 5.828, 19.144], [6.49, 9.311, 24.78], [8.241, 1.303, 23.006], [4.741, 6.55, 23.013], [3.03, 10.46, 21.105], [9.988, 0.185, 23.305], [4.856, 3.828, 20.758], [6.49, 6.869, 24.831], [9.991, 6.871, 24.831], [4.747, 9.274, 22.82], [4.738, 4.022, 22.824], [2.99, 0.185, 23.305], [3.339, 5.249, 21.166], [8.948, 2.566, 19.444], [1.24, 1.298, 23.022], [4.648, 9.142, 20.77], [4.742, 8.019, 24.404], [9.88, 0.031, 20.935], [2.991, 9.312, 24.773], [8.241, 2.769, 24.401], [8.247, 3.468, 17.596], [3.653, 2.436, 20.183], [8.241, 4.027, 22.819], [6.496, 1.618, 24.829], [8.24, 8.02, 24.406], [9.989, 4.063, 24.776], [6.493, 0.182, 23.304], [1.848, 7.062, 15.852], [6.434, 2.883, 17.884], [9.988, 6.369, 19.613], [8.324, 9.141, 20.68], [1.394, 8.652, 18.654], [1.241, 2.771, 24.409], [8.024, 7.418, 19.73], [2.992, 5.433, 23.309], [9.986, 9.312, 24.777], [2.978, 10.339, 17.098], [4.745, 4.954, 18.866], [8.274, 10.018, 18.744], [8.762, 2.14, 11.668], [9.338, 3.545, 13.084], [3.676, 7.564, 17.747], [7.724, 9.367, 16.84], [7.499, 6.132, 15.025], [9.738, 6.027, 13.871], [5.824, 9.7, 15.843], [0.389, 2.31, 14.892], [8.334, 5.012, 18.923], [1.105, 9.587, 14.943], [3.744, 3.014, 13.185], [6.556, 5.39, 16.989], [4.959, 3.915, 17.063], [2.796, 7.993, 20.758], [6.5, 2.712, 20.966], [5.922, 7.452, 14.495], [1.53, 4.737, 14.751], [10.27, 4.061, 14.551], [4.649, 10.145, 18.926], [3.378, 1.777, 10.952], [3.787, 5.129, 16.074], [5.135, 7.388, 19.992], [4.388, 9.152, 17.252], [0.799, 8.264, 16.971], [5.639, 3.323, 13.571]]}, "structure_after_r2SCAN": {"cell_angstrom": [10.5, 10.5, 30.0], "elements": "O O O O O O O O O O Si O O Si O Si O Si Si Si O O Si O Si Si O O O O O O O O O Si Si Si Si O O O O Si Si Si Si O O O O O O Si O Si Si Si O Si Si O O O Si O O O O O O O O O Hf O O Hf O O O O Hf Hf O Hf Hf O O O O O O O Hf Hf Hf O O O Hf O O O O Hf O O O O O Hf Hf O O O O Hf O O O Hf Hf O O Hf Hf O O O Hf O Hf O O Hf Hf O Hf O Hf O O O O Gd O O Ta Gd O O O O O O O Ta O O O O Ta O O O O Ta Ta Ta", "tags": "11111101011001100110110011000111111010000000110010101101010001010100000021221212222211112112111112211221111222121222221121212211222221111121221111111111111111111111111111", "positions_angstrom": [[1.451, 6.206, 11.992], [2.742, 8.365, 12.642], [9.732, 10.335, 10.965], [1.525, 0.418, 9.791], [9.618, 3.514, 10.217], [10.022, 1.792, 17.031], [4.453, 9.65, 6.929], [8.309, 0.353, 15.79], [8.537, 1.467, 6.48], [9.429, 6.058, 11.248], [2.955, 6.77, 12.281], [7.376, 3.233, 5.168], [0.946, 4.693, 7.169], [2.934, 5.658, 15.074], [6.008, 0.073, 10.724], [6.876, 3.673, 9.091], [5.668, 2.308, 6.692], [2.868, 1.809, 12.483], [1.931, 1.924, 10.275], [7.638, 4.477, 6.208], [7.429, 4.767, 10.127], [7.004, 2.116, 9.603], [7.037, 1.801, 5.953], [3.736, 7.984, 8.988], [10.417, 6.559, 12.416], [10.551, 10.314, 9.587], [4.227, 7.091, 6.581], [0.634, 2.072, 6.761], [2.06, 8.692, 7.063], [7.846, 9.033, 12.026], [3.552, 6.07, 13.61], [3.924, 6.435, 10.984], [6.516, 4.832, 13.393], [6.854, 2.107, 12.584], [10.288, 8.187, 12.489], [10.15, 5.696, 7.193], [6.314, 9.261, 11.602], [1.544, 3.213, 7.499], [5.978, 0.838, 9.34], [6.539, 0.26, 5.576], [0.088, 8.867, 8.895], [5.784, 6.479, 8.558], [7.687, 3.846, 7.707], [4.573, 2.698, 7.818], [2.652, 9.404, 13.911], [4.856, 7.138, 9.813], [0.469, 8.68, 7.313], [9.09, 5.178, 6.068], [5.887, 8.012, 10.691], [5.279, 3.87, 8.733], [3.943, 8.944, 14.856], [10.352, 9.984, 6.537], [1.328, 2.186, 11.824], [9.359, 9.465, 12.327], [9.738, 0.863, 8.668], [5.535, 8.81, 14.401], [5.798, 6.813, 6.951], [9.085, 5.005, 10.08], [4.536, 1.378, 8.774], [9.944, 0.983, 7.067], [3.575, 8.362, 7.399], [9.216, 4.204, 15.813], [6.461, 5.6, 6.122], [5.534, 9.566, 12.975], [6.073, 9.755, 6.792], [2.81, 0.401, 13.272], [9.519, 5.755, 8.686], [6.605, 8.215, 6.64], [3.15, 3.108, 7.158], [6.627, 10.364, 8.208], [1.504, 2.949, 9.086], [10.481, 7.232, 6.796], [5.158, 1.164, 22.856], [10.3, 6.937, 17.399], [1.655, 7.885, 24.245], [1.653, 9.139, 22.662], [4.052, 2.494, 17.49], [6.904, 5.301, 23.145], [5.944, 2.907, 15.332], [1.658, 6.414, 22.858], [6.904, 3.926, 24.615], [8.652, 9.141, 22.662], [10.405, 5.302, 23.145], [5.157, 2.634, 24.247], [9.537, 0.141, 13.395], [10.192, 0.736, 18.743], [10.264, 0.488, 15.286], [10.132, 5.043, 21.019], [8.655, 6.417, 22.855], [6.698, 8.141, 17.646], [1.626, 0.567, 19.164], [1.658, 3.888, 22.665], [10.618, 7.883, 20.6], [6.91, 9.782, 21.003], [3.515, 6.272, 19.45], [1.674, 9.242, 20.488], [3.551, 1.032, 18.832], [3.407, 1.486, 24.673], [3.405, 3.927, 24.624], [10.342, 9.707, 16.924], [8.469, 3.758, 20.651], [10.4, 1.488, 24.672], [3.407, 6.738, 24.673], [6.962, 5.173, 20.798], [8.658, 8.036, 15.573], [6.889, 6.268, 18.788], [1.704, 5.743, 18.976], [6.904, 9.178, 24.62], [8.656, 1.169, 22.847], [5.155, 6.416, 22.854], [3.439, 10.33, 20.93], [10.403, 0.051, 23.146], [5.247, 3.712, 20.628], [6.904, 6.735, 24.672], [10.405, 6.737, 24.671], [5.161, 9.14, 22.66], [5.152, 3.889, 22.664], [3.405, 0.052, 23.145], [3.733, 5.142, 21.034], [9.341, 2.418, 19.349], [1.654, 1.164, 22.862], [5.056, 9.008, 20.633], [5.157, 7.885, 24.245], [10.267, -0.119, 20.82], [3.405, 9.178, 24.614], [8.655, 2.635, 24.241], [8.654, 3.273, 17.526], [3.99, 2.352, 20.147], [8.655, 3.893, 22.659], [6.91, 1.484, 24.67], [8.654, 7.886, 24.246], [10.404, 3.929, 24.616], [6.907, 0.049, 23.144], [2.187, 6.929, 15.77], [6.815, 2.785, 17.775], [10.364, 6.24, 19.476], [8.72, 8.989, 20.557], [1.667, 8.543, 18.501], [1.655, 2.637, 24.249], [8.417, 7.287, 19.576], [3.406, 5.299, 23.15], [10.4, 9.179, 24.618], [3.332, 10.277, 17.076], [5.096, 4.836, 18.766], [8.632, 9.915, 18.69], [8.86, 2.071, 11.642], [9.46, 3.521, 13.015], [4.017, 7.474, 17.66], [8.069, 9.264, 16.767], [7.722, 6.034, 14.926], [9.984, 5.938, 13.844], [6.121, 9.594, 15.748], [0.604, 2.164, 14.695], [8.72, 4.86, 18.786], [1.331, 9.44, 14.885], [3.814, 2.884, 13.216], [6.836, 5.325, 16.892], [5.297, 3.781, 16.995], [3.185, 7.887, 20.574], [6.892, 2.605, 20.801], [6.144, 7.377, 14.34], [1.765, 4.591, 14.753], [10.502, 3.942, 14.463], [5.073, 10.058, 18.84], [3.436, 1.787, 10.919], [4.098, 4.966, 15.963], [5.525, 7.258, 19.861], [4.731, 9.073, 17.183], [1.061, 8.109, 16.836], [5.739, 3.211, 13.523]]}, "run_times": ["melt and quench of 2 cells with the learned potential PET-MAD, 64 runs (170 atoms): 2,797 to 6,468 s each on 4 vCPUs (AMD EPYC, Intel Xeon).", "r²SCAN relaxation in VASP, 127 runs (170 atoms): 1,144 to 11,300 s each on 16 vCPUs (AMD EPYC, Intel Xeon).", "HSE06 single point in VASP, 4 runs (170 atoms): 1,618 to 2,633 s each on 16 vCPUs (AMD EPYC)."]}